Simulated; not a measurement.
{"formula": "TiZnAl", "space_group": "Imma", "property": "electric field gradients and quadrupole couplings", "method": {"name": "r²SCAN", "program": "dft", "known_error": "In our tests on 74 crystals, none a known magnet or with a U, 83 quadrupole couplings lay typically 10% from the measured ones, but small ones can be far off, and in four salts with nearly degenerate d orbitals Fe's Mössbauer splittings were mostly 1.6 to 3 times too large."}, "notes": ["The gradients are for atoms at rest. Vzz is the tensor's principal value of largest size. A coupling is the size of eQVzz/h, for the isotope's tabulated quadrupole moment Q (Stone, IAEA, INDC(NDS)-0833, 2021).", "The remaining notes are on the crystal's structure and ground state.", "r²SCAN can give a metal moments that are too large, or that the real one lacks, and can choose the wrong order."], "caution": "Some of these results are doubtful; see the notes after them.", "structure": {"cell": {"a": 4.969, "b": 5.154, "c": 7.13}, "sites": [["Ti", "4e", 0, 0.25, 0.6301], ["Zn", "4c", 0.25, 0.25, 0.25], ["Al", "4a", 0, 0, 0]], "relaxed_in": "r²SCAN", "starting_structure": "a guess, made by putting other elements into another crystal's structure, and relaxing or resizing it with learned potentials"}, "values": {"sites": {"Ti": {"Vzz_1e21_V_per_m2": 0.63, "asymmetry": 0.3, "isotope": "49Ti", "quadrupole_coupling_size_MHz": 3.75, "highest_NQR_line_MHz": 0.796}, "Zn": {"Vzz_1e21_V_per_m2": 1.24, "asymmetry": 0.54, "isotope": "67Zn", "quadrupole_coupling_size_MHz": 3.66, "highest_NQR_line_MHz": 1.04}, "Al": {"Vzz_1e21_V_per_m2": 0.88, "asymmetry": 0.04, "isotope": "27Al", "quadrupole_coupling_size_MHz": 3.14, "highest_NQR_line_MHz": 0.941}}}, "ground_state": {"method": "r²SCAN", "program": "dft", "energy_above_hull_meV_per_atom": 18, "magnetic_order": "antiferromagnetic", "kind_of_order_is_decided_in_this_method": false}, "notes_on_the_results": {"notes": ["Among the atoms of Al, Vzz lies along 2 different directions.", "By Löwdin's projections, Al's p orbital along the axis of Vzz holds 0.95 electrons, and the two across it 1.04 each on average. These counts move charge from anions to cations, so they compare only between sites with like neighbours, and to about 0.03 electron. In our tests an imbalance of under 0.2 electron followed the gradient poorly.", "At Ti and Zn, a coarser mesh of k-points may change the gradient by up to a quarter, or by 0.04 × 10²¹ V/m² where it is small.", "The gradients are those of the magnetic state, whose order, uneven filling of the orbitals or slight distortion can give a site a gradient or an asymmetry that the structure's symmetry forbids. Where it makes a site's atoms differ, the largest is given. Vzz runs from +0.65 to +0.88 at Al. An NQR line leaves out the hyperfine field of that order, which would split it.", "The remaining notes are on the crystal's structure and ground state.", "The magnetic order is undecided, since the lowest states are too close to rank with confidence.", "In its magnetic order, a distortion strains the crystal by up to 0.5% and shifts atoms by up to 0.02 Å, which is averaged out in the structure that is given."]}, "run_times": {"this_property": ["r²SCAN single point with electric field gradients, 2 runs (12 atoms, spin-polarised): 25 s (500 k-points) and 40 s (1,176 k-points) on 16 vCPUs (AMD EPYC).", "r²SCAN single point (12 atoms, 500 k-points, spin-polarised): 28 s on 16 vCPUs (AMD EPYC).", "Together these used 25 vCPU-minutes."]}}